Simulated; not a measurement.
{"formula": "LaCeBr4", "space_group": "P2/m", "property": "relaxed structure and formation energy", "method": {"name": "r²SCAN+rVV10", "program": "dft", "known_error": "On layered crystals in our tests, it missed measured formation enthalpies by 0.08 eV per atom and volumes by 1.9% on average."}, "notes": ["DFT took every step of the relaxation. No distortion of lower symmetry was looked for, except any that an order of spins or orbitals brings, so the crystal may be unstable against one.", "The hull is built from a list of measured and predicted phases of these elements, in the same method. Most of those were relaxed by a learned potential and then loosely by DFT, which in a few left the potential's cell as it was.", "The states at the Fermi level are averaged over about 0.1 eV.", "A label such as Br1 counts that element's sites, in the structure's order.", "The formation energy is relative to double hcp La, fcc Ce and solid Br₂.", "Our list of phases has no other structure of this formula, so none was compared.", "r²SCAN leaves the 4f electron of trivalent Ce at the Fermi level, which can make an insulator a metal. A partly filled 4f shell has several states in r²SCAN, and a calculation can end in one that is up to 0.1 eV per atom above the lowest.", "Without a U, r²SCAN+rVV10 can turn an insulating oxide or halide with moments into a metal.", "r²SCAN+rVV10 can give a metal moments that are too large, or that the real one lacks, and can choose the wrong order.", "The moment on Ce is the spin alone, without the orbital moment, which opposes the spin and is usually larger."], "caution": "Some of these results are doubtful; see the notes after them.", "structure": {"cell": {"a": 7.166, "b": 4.018, "c": 7.256, "beta": 108.81}, "sites": [["La", "1a", 0, 0, 0], ["Ce", "1e", 0.5, 0.5, 0], ["Br", "2m", 0.2407, 0, 0.7254], ["Br", "2n", 0.2643, 0.5, 0.2765]], "relaxed_in": "r²SCAN+rVV10", "before_relaxation": {"source": "a calculated one from the Alexandria database", "space_group": "P2/m", "cell": {"a": 7.168, "b": 4.048, "c": 7.839, "beta": 107.09}, "sites": [["La", "1a", 0, 0, 0], ["Ce", "1e", 0.5, 0.5, 0], ["Br", "2m", 0.2515, 0, 0.7485], ["Br", "2n", 0.2552, 0.5, 0.2539]]}}, "values": {"formation_energy_eV_per_atom": -1.927, "energy_above_hull_meV_per_atom": 104, "cohesive_energy_eV_per_atom": 4.34, "band_gap_eV": 0.0, "states_at_fermi_level_per_eV_per_atom": 0.67, "unenhanced_sommerfeld_coefficient_mJ_per_K2_per_mol_of_atoms": 1.58, "density_g_per_cm3": 5.03, "volume_Å3_per_atom": 32.96, "magnetic_order": "ferromagnetic", "kind_of_order_is_decided_in_this_method": false, "net_moment_μB_per_formula_unit": 1.85, "dimensions_of_bonding": 2, "is_polar": false, "nearest_neighbours_Å": {"Ce–Br": 3.01, "La–Br": 3.03}, "neighbours": {"La": "6 Br at 3.03 Å and 2 La at 4.02 Å [LaBr₆ octahedron, angles 83 to 97°]", "Ce": "6 Br at 3.01 Å [CeBr₆ octahedron, angles 84 to 96°]", "Br1": "2 Ce at 3.01 Å and 1 La at 3.03 Å", "Br2": "1 Ce at 3.01 Å and 2 La at 3.03 Å"}, "lowest_mixture_of_other_formulas": [{"formula": "La2Br5", "space_group": "P2_1/m", "share_of_atoms": 0.583, "formation_energy_eV_per_atom": -2.213, "structure_is_from": "the Materials Project"}, {"formula": "Ce2Br5", "space_group": "P2_1/m", "share_of_atoms": 0.35, "formation_energy_eV_per_atom": -2.117, "structure_is_from": "the Materials Project"}, {"formula": "Ce", "share_of_atoms": 0.067}], "energy_above_that_mixture_meV_per_atom": 104}, "notes_on_the_results": {"notes": ["The strongest bonds, judged by their lengths, form layers, and the shortest contact between those is Br–Br at 3.86 Å.", "Started from a learned potential's guess instead, DFT relaxes the crystal into another form, which isn't clearly lower.", "The magnetic order is undecided, since the runs disagree on how the lowest states rank."]}, "run_times": {"relaxation_and_ground_state": ["The learned potential PET-MAD, first guess at the structure, which DFT may not use (6 atoms): 14 s on 4 vCPUs (AMD EPYC).", "r²SCAN+rVV10 single point, 12 runs (6 atoms): from 30 s (144 k-points, light settings) to 4.4 min (128 k-points, spin-polarised, light settings) on 4 vCPUs, summing to 31 min.", "r²SCAN+rVV10 single point, 24 runs (spin-polarised): from 25 s (6 atoms, 196 k-points, light settings) to 7.4 min (12 atoms, 216 k-points) on 16 vCPUs, summing to 35 min.", "r²SCAN+rVV10 relaxation, 11 runs (spin-polarised): from 2.1 min (6 atoms, 80 k-points, 2 steps) to 12 min (6 atoms, 200 k-points, 9 steps) on 16 vCPUs, summing to 53 min.", "r²SCAN+rVV10 relaxation, 2 runs (12 atoms, spin-polarised): 5.1 min (216 k-points, 6 steps) and 7.8 min (100 k-points, 7 steps) on 32 vCPUs (AMD EPYC).", "r²SCAN+rVV10 relaxation, with its SCF unconverged, 2 runs (6 atoms, spin-polarised): 80 s (200 k-points) and 1.9 min (80 k-points, 1 step) on 16 vCPUs (Intel Xeon).", "r²SCAN+rVV10 single point with band energies (6 atoms, 432 k-points, bands at 324 k-points, spin-polarised): 2.2 min on 16 vCPUs (Intel Xeon).", "Together these used 34 vCPU-hours."]}}